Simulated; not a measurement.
{"formula": "MoS2", "space_group": "P6_3/mmc", "property": "point defect", "of": {"defect": "F on S's site"}, "method": {"name": "DD-RSH-CAM supercell at one k-point, with the atoms held where r²SCAN+rVV10 left them after a search in PBEsol, and corrected for its size", "program": "VASP 6.6.1, with our DFT code for the band gap and the permittivities, and pydefect 0.10.1 for the correction", "known_error": "Seventeen donors' levels were 0.19 eV from measured ones on average, but the six deeper than 0.1 eV were 0.4 off and the worst 1.7."}, "notes": ["Charges from +1 to −1 were calculated, in a supercell of 54 atoms whose images lie 9.5 Å apart. There, at one mean-value k-point, away from Γ, VASP relaxed eleven defect structures with PBEsol, and then, with r²SCAN+rVV10, the best at each charge that the defect held. A relaxation stops, often at its first step in the second functional, once it is predicted to gain under 4 meV more in the first or 8 meV in the second, and that gain is counted. One that runs out of steps may have up to 50 meV left. The size correction (after Kumagai and Oba) uses a static permittivity of 4.2 to 13.5 by axis.", "VASP then ran DD-RSH-CAM on three of the defect's structures and on the perfect cell, with the atoms held. Those are the states that were stable in r²SCAN or might become so, and the hybrid hasn't tested any other charge. The valence-band top is the perfect cell's highest level, moved by r²SCAN's step from its k-point to the true top, and the gap of 1.8 eV is DD-RSH-CAM's by our DFT code. DD-RSH-CAM's share of exact exchange falls from 100% at short range to 10% at long range, which is the inverse of the crystal's electronic permittivity, and is half way between at 0.4 Å. Where a band edge is made of d levels whose shell isn't full, DD-RSH-CAM's gap can be far too wide: by 1 to 3 eV in the monoxides from MnO to NiO (Liu et al., 2020, J. Phys.: Condens. Matter 32, 015502). In our tests it is 0.7 eV too wide in TiO₂, whose shell is empty, and in LiCoO₂, whose cobalt has no moment, it is 6.5 eV where HSE06 gives 4.2.", "Only the nearest neighbours are listed, so longer bonds may be left out.", "The remaining notes are on the crystal's structure and ground state.", "A crystal with this formula and space group has been made, but this one began from another, predicted structure, and needn't have the same arrangement of atoms.", "The gap in r²SCAN+rVV10 is typically 20 to 30% too narrow, by our tests."], "caution": "Some of these results are doubtful; see the notes after them.", "structure": {"cell": {"a": 3.171, "c": 13.567}, "sites": [["Mo", "2c", "1/3", "2/3", 0.25], ["S", "4e", 0, 0, 0.1353]], "relaxed_in": "r²SCAN+rVV10", "starting_structure": "a calculated one from the Alexandria database"}, "values": {"host_band_gap_eV": 1.83, "stable_charges": [1, 0], "transition_levels": [{"charges": "+1/0", "above_valence_band_eV": 0.62, "below_conduction_band_eV": 1.21}]}, "ground_state": {"method": "r²SCAN+rVV10", "program": "our DFT code", "energy_above_hull_meV_per_atom": 24, "magnetic_order": "none"}, "notes_on_the_results": {"notes": ["The perfect crystal gains by a distortion that a defect or a carrier set off in another calculation, so it is probably unstable at 0 K, and these numbers are for the undistorted form.", "As the Fermi level rises through the gap, the defect's charge goes from +1 to 0. (+1/0) lies 0.62 eV above the valence-band top and 1.21 eV below the conduction-band bottom. No negative state was found to be stable in the gap (though the crossing (0/−1) lies only 0.09 eV inside the conduction band).", "Counting from the valence-band top, the study from r²SCAN+rVV10's energies, in HSE06's gap of 1.7 eV, has (+1/0) at 0.76 eV; (0/−1) at 1.74 eV. That puts (+1/0) 0.99 eV and (0/−1) 0.00 eV below HSE06's conduction-band bottom.", "At a charge of +1, it has 3 Mo at 2.21 Å, where S had 3 Mo at 2.40 Å, and lies 0.3 Å off the site. At a charge of 0, with one unpaired electron and 75% of the atoms' spin on one Mo, it has 2 Mo at 2.15 Å, where S had 3 Mo at 2.40 Å (of which 1 Mo is now 2.66 Å away), and lies 0.3 Å off the site.", "The remaining notes are on the crystal's structure and ground state.", "The crystal lies 24 meV per atom above another structure of this formula, a measured one (COD 1531960) in space group P6_3/mmc too but with its atoms arranged differently."]}, "run_times": {"this_property": ["Our DFT code, r²SCAN DFPT permittivity and Born charges with their ground state (6 atoms, 162 k-points, further k-points of its own for the field's response): 18 s on 4 vCPUs (AMD EPYC).", "Our DFT code, RPA@r²SCAN dielectric matrix at one q-point with its ground state (6 atoms, 9 k-points, 1,060 empty bands, 150 eV screening cutoff): 9 s on 16 vCPUs (AMD EPYC).", "Our DFT code, DD-RSH-CAM single point (6 atoms, 162 k-points): 15 s on 16 vCPUs (AMD EPYC).", "Our DFT code, DD-RSH-CAM's screened stand-in single point with band energies (6 atoms, 162 k-points, bands at 1 k-point): 22 s on 16 vCPUs (AMD EPYC).", "Our DFT code, r²SCAN single point, 2 runs (6 atoms): 5 s (98 k-points) and 6 s (432 k-points) on 4 vCPUs (AMD EPYC).", "Our DFT code, r²SCAN single point with band energies, 4 runs (6 atoms): from 4 s (98 k-points, bands at 16 k-points) to 6 s (98 k-points, bands at 67 k-points) on 4 vCPUs (AMD EPYC), summing to 20 s.", "Our DFT code, HSE06 single point with band energies (6 atoms, 162 k-points, bands at 1 k-point): 23 s on 16 vCPUs (AMD EPYC).", "Our DFT code, r²SCAN DFPT Γ-point phonons, permittivity and Born charges with their ground state (6 atoms, 162 k-points, further k-points of its own for the field's response): 35 s on 4 vCPUs (AMD EPYC).", "pydefect, finite-size charge corrections, 12 runs: 2 to 3 s each on 4 vCPUs, summing to 26 s.", "Its runs, timed or not, include those on the perfect crystal, and the semilocal search for the defect's structures."]}}